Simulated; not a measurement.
{"formula": "Ba2CaWO6", "space_group": "R-3", "property": "band gap", "method": {"name": "HSE06, without phonons or spin–orbit coupling, but for the values that name the coupling", "program": "dft"}, "notes": ["The change that spin–orbit coupling makes to the gap is from HSE06 made self-consistent with it.", "Coordinates of k are in the reciprocal axes of the conventional cell."], "values": {"band_gap_eV": 4.36, "gap_type": "direct", "valence_top_at": "zone-boundary point k = (0, 0.5, 1)", "conduction_bottom_at": "zone-boundary point k = (0, 0.5, 1)", "least_direct_gap_eV": 4.36, "band_gap_with_spin_orbit_eV": 4.35, "least_direct_gap_with_spin_orbit_eV": 4.35}, "measured": ["The measured optical gap is 3.6 eV, at room temperature, from the onset of optical absorption, for the crystal whose published structure has space group I4/m (quoted by Berger and Neaton, Physical Review B, 2012).", "A measured optical gap includes the effect of vibrations, which usually narrow it, by as much as 1 eV in the widest gaps. The exciton's binding lowers it too, and only some calculations include that. It can lie above a calculated one where the gap is indirect or forbidden, or where it is read from a Tauc plot, which depends on the kind of transition that is assumed.", "Measured on Ba2CaWO6 (I4/m): band gap 3.6 eV (powder, diffuse reflectance)."], "structure": {"cell": {"a": 5.952, "c": 14.505}, "sites": [["Ba", "6c", 0, 0, 0.2502], ["Ca", "3a", 0, 0, 0], ["W", "3b", 0, 0, 0.5], ["O", "18f", 0.03, 0.4844, 0.2432]], "relaxed_in": "r²SCAN", "starting_structure": "a calculated one from the Alexandria database"}, "ground_state": {"method": "r²SCAN", "program": "dft", "energy_above_hull_meV_per_atom": 0, "band_gap_eV": 3.36, "band_gap_with_spin_orbit_eV": 3.34, "magnetic_order": "none"}, "notes_on_the_results": {"on_the_method": {"known_error": "In our tests on 35 oxides of early transition metals to which it gave over 4 eV, HSE06's gap was always wider than the measured one, mostly an edge of absorption, by 1.0 eV on average."}}, "run_times": {"this_property": ["HSE06 single point with band energies, 2 runs (10 atoms): 10 s (3×3×3 k-mesh, bands at 1 k-point) and 13 s (50 k-points, bands at 2 k-points) on 16 vCPUs (AMD EPYC).", "HSE06+SOC single point with band energies (10 atoms, 3×3×3 k-mesh, bands at 1 k-point): 33 s on 16 vCPUs (AMD EPYC).", "Together these used 15 vCPU-minutes."]}}